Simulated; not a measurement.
{"formula": "Ba2CuTeO6", "space_group": "P-1", "property": "the electronic and static permittivities, Born charges and optical vibrations at Γ", "method": {"name": "the dielectric response, starting from the crystal as relaxed in r²SCAN+D3", "program": "our DFT code", "run_in": "r²SCAN+D3, with HSE06's ε∞", "as_run": ["Our DFT code calculated the vibrations at Γ and the Born charges in r²SCAN+D3, from the forces and the Berry phases with atoms moved, for the relaxed crystal, in its magnetic order. Perturbation theory here doesn't take that functional with spin, so the electronic permittivity is HSE06's, on the same structure. In our tests HSE06's electronic permittivity was 5% below the measured one in MnO, and 7 to 25% below PBEsol+U's in four oxides."], "by_quantity": ["birefringence: HSE06, on the structure from r²SCAN+D3, of the electrons alone, at long wavelengths; in size", "electronic permittivity: HSE06, on the structure from r²SCAN+D3", "refractive index: HSE06, on the structure from r²SCAN+D3, of the electrons alone, at long wavelengths"], "in_general": "Perturbation theory gives the electronic permittivity and, except in most magnets, the Born charges. Where it can't take the ground state's functional, another stands in. Harmonic vibrations give the ions' part. Against measurements, r²SCAN's electronic permittivity was typically 5% off (HSE06's 2%), at worst 31% high or 66% low, and the top frequency 3%. Across 120 crystals, r²SCAN's static permittivity was typically 4% off below 20, and 21% above. Our DFT code gives the electrons' response and force constants. A repeat uses VASP. Our own scripts take slopes where runs give only forces or Berry phases, impose symmetry and sum rules, find the modes, and apply Gonze and Lee's formulas."}, "notes": ["Our DFT code calculated the vibrations at Γ and the Born charges in r²SCAN+D3, from the forces and the Berry phases with atoms moved, for the relaxed crystal, in its magnetic order. Perturbation theory here doesn't take that functional with spin, so the electronic permittivity is HSE06's, on the same structure. In our tests HSE06's electronic permittivity was 5% below the measured one in MnO, and 7 to 25% below PBEsol+U's in four oxides."], "values": {"electronic_permittivity": "3.93 (in HSE06, on the structure from r²SCAN+D3)", "static_permittivity": 15.2, "refractive_index": "1.984 (in HSE06, on the structure from r²SCAN+D3)", "birefringence": "0.082 (in HSE06, on the structure from r²SCAN+D3)", "lowest_optical_vibration_at_Γ_in_cm⁻¹": "53 (in r²SCAN+D3)", "highest_vibration_at_Γ_without_the_longitudinal_shift_in_cm⁻¹": "706 (in r²SCAN+D3)", "highest_vibration_at_Γ_with_the_longitudinal_shift_in_cm⁻¹": 732}, "structure": {"cell": {"a": 5.702, "b": 5.845, "c": 10.093, "alpha": 74.26, "beta": 88.86, "gamma": 61.01}, "sites": [["Ba", "2i", 0.1275, 0.7388, 0.3772], ["Ba", "2i", 0.293, 0.433, 0.8514], ["Cu", "2i", 0.3956, 0.1856, 0.2152], ["Te", "1a", 0, 0, 0], ["Te", "1f", 0.5, 0, 0.5], ["O", "2i", 0.1595, 0.6346, 0.1234], ["O", "2i", 0.1636, 0.0935, 0.128], ["O", "2i", 0.1641, 0.2034, 0.3757], ["O", "2i", 0.3251, 0.8895, 0.9082], ["O", "2i", 0.3716, 0.2747, 0.5948], ["O", "2i", 0.3798, 0.7938, 0.6409]], "relaxed_in": "r²SCAN+D3", "starting_structure": "a calculated one from the Open Quantum Materials Database"}, "notes_on_the_results": {"notes": ["Electronic permittivity ε∞, with the ions held: principal values of 3.78, 3.91 and 4.11, with a mean of 3.93. Well below the gap and above the vibrations, the mean gives a refractive index of 1.984, and the birefringence is 0.082.", "Born charges in e, as means over directions, with their range over an element's sites: Ba +2.81 to +2.88, Cu +2.00, Te +4.65 to +5.49, O −2.25 to −2.00.", "Static permittivity, with the ions free and the cell held: principal values of 13.3, 15.3 and 17.0, with a mean of 15.2. Of the 11.2 that the ions add to the mean, 1.86 comes from the vibration at 119 cm⁻¹ (kinetic energy 44% Ba, 29% O and 23% Te), 1.19 from that at 133 cm⁻¹ (55% Ba, 16% Te, 15% Cu and 14% O) and 0.99 from that at 151 cm⁻¹ (49% Cu, 24% Te, 17% O and 11% Ba). The lowest vibration that adds 0.1 or more is at 60 cm⁻¹ (53% Ba, 26% Te and 18% O), and adds 0.13. The polar vibrations' mean frequency, weighted by what each adds and taken over inverse squares, is 141 cm⁻¹.", "Optical vibrations at Γ, without the longitudinal shift, run from 53 to 706 cm⁻¹, and number 57. The lowest one's kinetic energy is 54% O, 36% Ba and 10% Cu, and the highest one's 99% O. With the field that a long polar wave brings, the highest frequency in any direction is 732 cm⁻¹, and that vibration's kinetic energy is 88% O.", "For comparison, the crystal was relaxed again and calculated wholly in PBEsol, with a U of 7 eV on Cu, without dispersion forces. Its volume there is 0.3% larger. That gives a mean electronic permittivity of 4.83 and a static one of 17.1, with the lowest vibration at 57 cm⁻¹."]}, "run_times": {"this_calculation": ["Our DFT code, r²SCAN+D3 finite-difference Γ-point phonons with their ground state (40 atoms, 48 k-points, spin-polarised): 2.4 h on 16 vCPUs (AMD EPYC).", "Our DFT code, r²SCAN+D3 single point with Berry-phase polarisation, 61 runs (40 atoms, 112 k-points, spin-polarised): 7.6 to 23 min each on 16 vCPUs, summing to 12 h.", "Our DFT code, HSE06 single point (40 atoms, 16 k-points, spin-polarised): 75 s on 16 vCPUs (AMD EPYC).", "Our DFT code, HSE06 DFPT permittivity and Born charges with their ground state (40 atoms, 16 k-points, spin-polarised): 66 min on 32 vCPUs (AMD EPYC).", "Our DFT code, PBEsol+U single point, 3 runs (40 atoms, spin-polarised): from 18 s (16 k-points) to 27 s (72 k-points) on 16 vCPUs, summing to 66 s.", "Our DFT code, PBEsol+U search for the lowest filling of the orbitals (40 atoms, 6 k-points, spin-polarised, light settings): 31 s on 4 vCPUs (AMD EPYC).", "Our DFT code, PBEsol+U relaxation (40 atoms, 16 k-points, spin-polarised, 6 steps): 37 s on 16 vCPUs (AMD EPYC).", "Our DFT code, PBEsol+U single point with band energies, 3 runs (40 atoms, 72 k-points, spin-polarised): from 36 s (bands at 31 k-points) to 70 s (bands at 98 k-points) on 16 vCPUs (AMD EPYC), summing to 2.6 min.", "Our DFT code, PBEsol+U DFPT Γ-point phonons, permittivity and Born charges with their ground state (40 atoms, 36 k-points, 96-point k-mesh for the field's response in a reduced basis, spin-polarised): 1.9 h on 32 vCPUs (AMD EPYC).", "Together these used 322 vCPU-hours."]}}